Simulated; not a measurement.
{"formula": "BaAg2SnS4", "space_group": "I222", "property": "the gap in a hybrid that is tuned to an exact condition in this crystal", "method": {"name": "an optimally tuned hybrid, starting from the crystal as relaxed in r²SCAN", "program": "Our DFT code; Quantum ESPRESSO 7.5 and the patched development version 8.0dev_s227 for the tuning; Wannier90 4.0.3", "run_in": "an optimally tuned hybrid with spin–orbit coupling", "in_general": "It is a PBE-based variant of Wing et al.'s hybrid (arXiv:2012.03278). Exact exchange has a share 1/ε∞ at long range. At short range it is tuned until removing an electron from a valence Wannier function costs its level's depth. Elements beyond Ni bring spin–orbit coupling. On 16 simple solids' measured cells, ours missed measured gaps by 0.13 eV on average, 0.4 at worst, allowing for omitted zero-point motion. Quantum ESPRESSO gives the energies, Wannier90 the function, pydefect the images' term and our DFT code the bands. Our own scripts find the share and the function's level and spread, and take spin–orbit coupling and off-mesh edges from a simpler hybrid.", "caveats": ["With r²SCAN's permittivity in place of a hybrid's, this version's gaps lay 0.1 eV under the published method's on average in 16 solids, and 0.3 eV under at most."]}, "notes": ["The crystal as relaxed in r²SCAN was calculated, with no atom moved, in a hybrid based on PBE whose share of exact exchange changes smoothly with the distance between electrons, from one value to another, and is half-way at 1.3 Å. That distance, set by a range parameter of 0.2 per bohr, is held fixed. Quantum ESPRESSO and Wannier90 tuned the share, and our DFT code gave the bands."], "caution": "Some of these results are doubtful; see the notes after them.", "values": {"band_gap_by_the_optimally_tuned_hybrid_in_eV": 1.8, "excess_of_the_least_direct_gap_over_the_band_gap_by_the_optimally_tuned_hybrid_in_eV": 0.57, "tuned_share_of_exact_exchange_at_short_range_in_%": 27.7, "spread_of_the_Wannier_function_that_it's_tuned_on_in_Å²": 2.4}, "structure": {"cell": {"a": 6.862, "b": 7.232, "c": 8.188}, "sites": [["Ag", "4i", 0, 0, 0.3134], ["Ba", "2b", 0.5, 0, 0], ["Sn", "2d", 0, 0.5, 0], ["S", "8k", 0.2031, 0.3088, 0.1701]], "relaxed_in": "r²SCAN", "starting_structure": "a measured one from the Crystallography Open Database"}, "notes_on_the_results": {"notes": ["At long range the share is 16.8%, the inverse of the electronic permittivity, which by perturbation theory in r²SCAN is 5.96, the mean of the principal values 5.38, 6.05 and 6.45.", "The share at short range was tuned on a Wannier function of the topmost isolated valence bands (21 per formula unit). Of the functions nearest to S, which make up 67% of the levels near the valence top, it had the highest mean level in a first trial. Its centre is at S, and its spread is 2.40 Å². The functions nearest to Ag make up 33%, and tuning on one of them could move the gap by a few tenths of an eV or more.", "In exact theory, taking an electron out of the highest filled level costs just that level's depth. A solid's bands are too spread out to show whether a hybrid obeys this, so it is asked of the function. In a cell of 32 atoms, with 0.37 eV added for the hole's periodic images, taking the electron out cost 0.02 eV more than the depth at a share of 27%, and 0.07 eV less than the depth at a share of 31%. A straight line through those gives the tuned share, 27.7%. An error of a tenth in the images' term would move that by 1.8 points.", "Band gap in the tuned hybrid, with spin–orbit coupling: 1.80 eV, indirect, from the zone-boundary point k = (0, 0, 1) to Γ. The least direct gap is 2.36 eV, at the zone-boundary point k = (0, 0, 1). Without the coupling the band gap is the same. The change that the coupling makes was found on a coarser k-mesh. Here k is in the reciprocal axes of the conventional cell."]}, "run_times": {"this_calculation": ["Our DFT code, r²SCAN DFPT permittivity and Born charges with their ground state (8 atoms, 5×5×5 k-mesh, 5×5×5 k-mesh for the density and further k-points of its own for the field's response): 17 s on 16 vCPUs (AMD EPYC).", "pydefect, image-charge correction: 3 s on 4 vCPUs (Intel Xeon).", "Our DFT code, PBE-based global hybrid single point, 2 runs (8 atoms): 20 s (4×4×4 k-mesh) and 8.3 min (96 k-points) on 16 vCPUs (AMD EPYC).", "Our DFT code, range-separated hybrid single point, 2 runs (8 atoms): 21 s (4×4×4 k-mesh) and 15 min (96 k-points) on 16 vCPUs (AMD EPYC).", "Our DFT code, r²SCAN+SOC single point with band energies (8 atoms, 4×4×4 k-mesh, with a search for the band edges over many further k-points): 8 s on 16 vCPUs (AMD EPYC).", "Our DFT code, PBE-based global hybrid+SOC single point (8 atoms, 4×4×4 k-mesh): 3.3 min on 16 vCPUs (AMD EPYC)."]}}